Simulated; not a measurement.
{"material": "amorphous Ta₅₈Bi₁₉Ti₁₆Ba₇ oxide", "nominal_atomic_percent": {"Ba": 2.24, "Bi": 6.08, "O": 68.0, "Ta": 18.56, "Ti": 5.12}, "how_its_cells_were_made": "The learned potential PET-MAD-S 1.6 cooled 6 melts of about 97 atoms (starting temperature 3900 to 4500 K) at 86 to 99 K/ps, with its pressure corrected to DFT's, to 45% of their starting temperature, and then to 300 K in a few ps. VASP, in r²SCAN+rVV10 without spin, then relaxed each glass's atoms and volume at 0 K. Springs kept the hot anions from pairing. So fast a quench leaves more disorder than a real glass has, and the composition may really crystallise or unmix.", "cell": "Number 1 of 6. One cell's values scatter about the glass's.", "atoms_in_the_cell": {"Ba": 2, "Bi": 6, "O": 66, "Ta": 18, "Ti": 5}, "structure": {"method": "A learned potential's quench, last relaxed in r²SCAN+rVV10 by our DFT code.", "cubic_cell_side_angstrom": 11.296, "positions_angstrom": {"Ba": [[7.49, 6.88, 2.43], [0.17, 2.94, 4.9]], "Bi": [[7.77, 0.04, 2.21], [5.37, 4.99, 8.79], [2.01, 11.15, 10.1], [0.43, 8.46, 6.93], [4.37, 3.56, 4.03], [1.2, 5.7, 9.45]], "O": [[5.55, 7.28, 4.28], [6.37, 8.02, 7.97], [6.69, 0.51, 6.61], [3.25, 1.14, 8.5], [3.6, 5.52, 4.29], [6.61, 7.38, 0.1], [2.36, 2.72, 3.19], [10.59, 4.76, 9.02], [2.71, 10.42, 1.49], [8.27, 9.02, 9.8], [8.11, 6.21, 9.09], [1.4, 6.46, 7.3], [10.33, 6.9, 2.38], [2.45, 4.09, 6.04], [6.55, 4.5, 4.03], [9.86, 2.69, 7.43], [8.93, 0.81, 5.86], [6.07, 9.41, 5.56], [0.36, 9.08, 2.86], [7.97, 3.45, 9.82], [1.18, 2.31, 7.28], [10.61, 2.78, 10.67], [6.34, 1.73, 8.65], [3.32, 1.86, 0.68], [1.06, 0.44, 3.52], [5.02, 5.74, 6.48], [7.61, 6.57, 6.01], [6.51, 11.24, 4.05], [0.82, 5.37, 0.5], [9.94, 0.58, 2.55], [6.18, 2.44, 0.27], [6.67, 11.15, 10.86], [0.52, 5.23, 3.46], [8.44, 9.29, 6.81], [7.36, 3.44, 6.76], [4.88, 5.22, 11.06], [10.52, 3.28, 2.16], [11.13, 10.38, 5.53], [5.03, 9.03, 10.52], [4.38, 6.93, 9.33], [7.59, 9.4, 1.42], [2.14, 7.22, 5.01], [8.72, 0.95, 8.96], [4.66, 7.01, 1.92], [10.19, 7.75, 8.17], [4.04, 0.07, 6.01], [4.55, 3.97, 2.01], [9.31, 4.48, 4.7], [3.27, 5.01, 8.14], [3.79, 9.15, 3.86], [2.08, 7.37, 2.5], [2.58, 9.39, 8.83], [4.01, 7.98, 6.82], [0.89, 1.04, 0.92], [8.85, 10.08, 3.94], [2.88, 7.85, 0.11], [4.5, 2.64, 6.92], [8.78, 1.25, 0.37], [4.07, 0.62, 3.21], [1.52, 3.55, 9.36], [0.66, 9.48, 11.15], [9.23, 5.27, 0.52], [5.13, 10.47, 8.33], [4.16, 3.26, 9.63], [0.29, 0.72, 9.23], [10.81, 7.58, 5.22]], "Ta": [[10.86, 10.54, 3.78], [10.78, 5.17, 1.66], [4.7, 7.15, 0.01], [7.37, 1.5, 10.29], [4.72, 10.63, 4.49], [2.44, 1.11, 2.3], [8.1, 1.75, 7.35], [10.51, 1.83, 0.98], [2.98, 5.89, 6.25], [4.53, 3.26, 0.28], [7.7, 4.73, 5.43], [4.33, 8.81, 8.59], [5.89, 7.51, 6.16], [7.82, 10.5, 5.59], [2.89, 3.0, 7.86], [0.53, 7.09, 3.74], [1.74, 8.91, 1.21], [11.19, 2.5, 8.77]], "Ti": [[3.82, 7.27, 3.52], [8.99, 4.9, 9.96], [6.93, 9.26, 10.98], [8.41, 7.96, 8.35], [4.9, 0.85, 7.57]]}}, "density": {"method": "The volume that VASP's r²SCAN+rVV10 gave after the learned potential's quench.", "known_error": "It was 4% from the measured density (root mean square) in 45 oxide glasses and dense films.", "g_per_cm3": 7.0}, "thermal_conductivity": {"method": "Calculated by the harmonic theory of Allen and Feldman, in r²SCAN+rVV10 without spin, by our plane-wave PAW DFT code. That relaxed the cell's atoms again at its volume, to 0.003 eV/Å, and found its force constants by perturbation theory, at 500 eV and Γ. They were interpolated to 4×4×4 wavevectors, with the long-ranged forces of the Born charges. A mode's diffusivity sums its couplings to the others by the heat flux, and we gave that sum's delta function a Gaussian's standard deviation of 1.1 meV, which is four spacings of the lower half of the modes. The modes have Bose–Einstein statistics, and the structure is frozen at every temperature. Anharmonicity, the long free paths of sound waves, any electrons' heat and a film's interfaces are left out.", "known_error": "It usually reads low, and it failed its check on films. For about 55 bulk oxide glasses at room temperature, it gave a median 0.8 of the measured value, and 0.65 to 1.1 for eight in ten. About a quarter of those were measured as diffusivities, which we multiplied by our own heat capacities. For 19 oxide and nitride films the median was 0.8 too, but that range was 0.5 to 1.6, and it predicted the changes between one laboratory's films no better than assuming none. In–Zn and In–Ga–Zn oxides read 0.45 to 0.75, and no oxide of Hf or Zr could be checked. Other temperatures are nearly unchecked, and the cold values can be much lower still, as Si₃N₄'s was at 100 K.", "cautions": ["Some of these results are doubtful; see the notes after them."], "at_300_k_w_per_m_k": 0.616, "along_x_y_and_z_at_300_k_w_per_m_k": [0.57, 0.649, 0.629], "by_temperature_w_per_m_k": {"100 K": 0.317, "150 K": 0.426, "200 K": 0.509, "250 K": 0.571, "300 K": 0.616, "400 K": 0.675, "500 K": 0.709, "600 K": 0.73}, "notes_on_the_results": {"cautions": ["In this cell, some interpolated modes away from Γ are imaginary, and are left out."]}}, "dielectric_response": {"method": "Perturbation theory in r²SCAN+rVV10 by our DFT code, on a shifted 2×2×2 mesh, with the ions' part from the harmonic modes at Γ. One soft mode can dominate that part in a cell.", "known_error": "These weren't themselves checked against measurements. In 356 oxide cells both constants were a median 2% above those of a method in VASP, whose static constant erred by about 25% against measured oxides. That one was 1.6 to 1.8 times too high for five of nine films with much La or Zr, and only 0.4 to 0.6 of the four highest measured constants, those of Nb₂O₅, SrTa₂O₆, LaLuO₃ and a bismuth borate.", "electronic_dielectric_constant": 4.33, "static_dielectric_constant": 19.6, "mean_born_charges_e": {"Ba": 2.93, "Bi": 4.33, "O": -2.48, "Ta": 5.82, "Ti": 5.36}}, "run_times": ["r²SCAN+rVV10 relaxation, perturbation theory with a field and Allen–Feldman sums in our DFT code (97 atoms): 678 s on 16 vCPUs (AMD EPYC)."]}